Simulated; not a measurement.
{"formula": "ScPtAuIn", "space_group": "F-43m", "property": "optical response and colour of a metal", "method": {"name": "r²SCAN", "program": "dft", "known_error": "In our tests on 21 metals, its reflectance near 633 nm missed the measured one by 4 percentage points in the median, but by 19 to 28 in copper, TiN and AuAl₂, and in an earlier test by 38 in VN."}, "notes": ["The spectrum is that of independent particles, without local fields or spin–orbit coupling. The free electrons' damping isn't calculated, but taken as 0.1 eV. The transitions between bands are smeared by 0.1 eV, and their lifetimes, which would smooth peaks and dips, are left out.", "A reflectance is a flat surface's at normal incidence, and the colour is that of its mirror reflection in daylight. They and ε are means over polarisations. The film is free-standing and has that mean ε, and the sunlight is AM1.5G. The sphere is far smaller than the wavelength, and a value for a range is a mean over photon energy. The dip is the lowest clear local minimum from 390 to 750 nm, and its place is only rough.", "r²SCAN puts the filled d bands of Au too high, so any transitions from them begin too low, in a true metal by some tenths of an eV.", "The lowest plasmon is taken as the first energy at which ε₁ rises through zero with an ε₂ under 2, or under 5 if that zero is sharp. The strongest peak of energy loss can lie far higher. Over 8 eV ε₁ often grazes zero, so the plasmon can be many eV wide, and another zero could have counted. Its energy hasn't been tested against measurement."], "values": {"unscreened_plasma_energy_of_free_electrons_eV": 6.39, "lowest_plasmon_eV": 12.1, "interband_onset_eV": null, "reflectance_percent": {"450 nm": 34, "550 nm": 46, "633 nm": 69, "650 nm": 72}, "permittivity_at_633_nm": {"ε1": -8.2, "ε2": 6.3}, "dip_in_reflectance": {"wavelength_nm": 440, "reflectance_percent": 34}, "interband_ε2": {"0.5 eV": 87, "0.75 eV": 52, "1 eV": 37, "1.25 eV": 19, "1.5 eV": 9.7, "2 eV": 5.7, "3 eV": 9.7, "5 eV": 10}, "plasmonic_quality_−ε1/ε2_at_633_nm": 1.3, "colour_CIELAB": {"L*": 76, "a*": 12, "b*": 17, "C*": 20}, "sunlight_absorbed_by_an_opaque_piece_percent": 32, "daylight_through_a_10_nm_film_percent": 50, "absorption_of_a_small_sphere_in_water_um2_per_um3": {"400 to 700 nm": 27, "700 to 1350 nm": 3.1}, "mean_interband_ε2_from_800_to_2500_nm": 37}, "structure": {"cell": {"a": 6.642}, "sites": [["Sc", "4a", 0, 0, 0], ["Pt", "4c", 0.25, 0.25, 0.25], ["Au", "4d", 0.75, 0.75, 0.75], ["In", "4b", 0.5, 0.5, 0.5]], "relaxed_in": "r²SCAN", "starting_structure": "a calculated one from the Open Quantum Materials Database"}, "ground_state": {"method": "r²SCAN", "program": "dft", "energy_above_hull_meV_per_atom": 55, "magnetic_order": "none"}, "notes_on_the_results": {"notes": ["The mean ε₁ first rises through zero at 2.53 eV, but with an ε₂ of 7.2 that is too damped to count as a plasmon. The lowest zero that is sharp, or has little loss, is the plasmon at 12.10 eV.", "Up to 8 eV, the mean ε₂ of the transitions between bands has local peaks of 93 at 0.4 eV, 12 at 3.8 eV and 11 at 5.3 eV. It is already over 1 at 0.3 eV, the lowest energy that is looked at, so no onset is given. A clear window, in which it stays under 1 just above the plasmon, is looked for only where the plasmon lies under 5 eV.", "Between 0.5 and 5 eV, a small sphere of it in water absorbs with its most prominent peak at 2.17 eV, where its cross-section for each volume is 36 μm² per μm³ and ε is −3.7 + 6.4i. By 5 eV that cross-section has risen further, to 44. The sphere's plasmon needs ε₁ near −3.5 and a small ε₂."]}, "run_times": {"this_property": ["r²SCAN single point with independent-particle optics (4 atoms, 9×9×9 k-mesh, 65 bands, k·p interpolation between the k-points): 27 s on 4 vCPUs (AMD EPYC)."]}}